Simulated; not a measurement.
{"material": "amorphous Ga₀.₈Nd₀.₂O₁.₅ on monolayer WSe₂", "family": "amorphous insulators on monolayer channels", "design": {"channel": "WSe2", "host": "Ga", "guest": "Nd", "share": 0.2, "nitrogen": 0}, "what": "one periodic stack of amorphous Ga₀.₈Nd₀.₂O₁.₅ and monolayer WSe₂, with two interfaces", "formula": "Ga43Nd11W12H8O85Se24", "method": "A stack is periodic, with one perfect trigonal prismatic sheet of 12 formula units between the two faces of a film of the insulator. The film was melted and quenched alone by the learned potential PET-MAD, with every mass set to 25 u, and four hydrogens on each face, which extra anions balance (two H₂O in an oxide). Restraints kept it within 21 Å, the anions apart, and each hydrogen on an anion near its face. That potential, with D3's dispersion, laid the sheet on the film and set the stack's height. Then r²SCAN+rVV10 relaxed its atoms for up to about eight steps at Γ, and r²SCAN at one other k-point lined up the sheet and the film's middle by the potentials at their atoms. The insulator's edges are medians over 6 cells of the glass alone, which PET-MAD quenched and r²SCAN relaxed. They are from PBE0 with 1/ε∞ of exact exchange, in one snapshot of PET-MAD's zero-point and 300 K vibrations. The sheet is cut from the 2H crystal, as r²SCAN+rVV10 relaxes that. Its edges are the free sheet's in HSE06, each moved as spin–orbit coupling moves r²SCAN's. The code is our DFT code, but for the crystal, the spin–orbit shifts and the glass's ε∞, which are VASP's.", "check_against_measurements": {"summary": "This method failed its check, against 20 barriers for holes by photoemission on MoS₂ and WS₂ of one or more layers. A change of insulator was 1.31 eV off (root mean square), where 0.5 was allowed and predicting no change gives 1.28. The values were 1.0 eV off, and the worst, one each of TiO₂ and ZnO, 2.5 eV. Three changes of channel on silica were 0.95 eV off, against 0.57. Six conduction edges by internal photoemission were from 0.4 eV too low to 1.4 eV too high. These figures are from before hydrogen was tethered to the anions in the melt. The channel's gap, which the barrier for electrons subtracts, is unchecked, as are the density, the permittivity and the bonds.", "properties": {}}, "known_limit": "Where our DFT code holds a lanthanide's 4f shell in the core, it uses pslibrary's PAW files with an added f projector. That projector was set by agreement with VASP, so a repeat in VASP isn't wholly independent.", "caveats": ["The barriers rest on the dipoles of the film's faces, which the potential and the assumed amount of hydrogen set, and the standard errors leave that out. The potential feels no long-range field, and nothing keeps a film unpolarised. So a stack's barriers are for the film's middle, between faces whose own can differ by 2 eV. An insulator that is grown on a sheet may meet it quite differently, and its screening of the sheet's gap isn't included.", "A stack has a gap if r²SCAN gives it over 0.3 eV at its one k-point. The others are averaged in, and the mean is unsound if they are the majority.", "The learned potential treated Nd as La. DFT has Nd with its 4f shell in the core, so the edges leave out any 4f levels.", "By our own rule, a cell is partly crystallised if its cations' strongest Bragg peak is over half a perfect crystal's. Glassy ones have 0.15 to 0.4 of it, and some lie between.", "The hybrid's gaps of these glasses can miss those of real films by about 2 eV either way. Silica's is 9.9 eV against a measured 8.9 (Afanas'ev and Stesmans, 2000).", "The quick quench leaves defects in some films, such as molecules of water, or silicon with under four anions."], "this_stack": {"electron_barrier_ev": 0.072, "hole_barrier_ev": 3.186, "r2scan_gap_at_one_k_point_ev": 2.042}, "mean_of_all_stacks": {"electron_barrier_ev": 0.267, "hole_barrier_ev": 2.991, "percent_with_a_gap": 100.0}, "partly_crystallised": false, "strongest_bragg_peak_of_the_cations": 0.219, "closest_pair_across_without_hydrogen": {"atoms": "Se–O", "angstrom": 3.13}, "hydrogens_on_no_anion": 0, "oxygens_with_two_or_more_hydrogens": 0, "quench_ps": 15.0, "structure_from_learned_potential": {"lattice_angstrom": [[11.424, 0.0, 0.0], [-5.712, 9.894, 0.0], [0.0, 0.0, 24.603]], "sites_fractional": [["W", 0.1663, 0.6767, 0.0567], ["Se", 0.8337, 0.3428, 0.9894], ["Se", 0.8334, 0.3425, 0.1244], ["W", 0.3333, 0.0099, 0.0573], ["Se", 0.9993, 0.6767, 0.9892], ["Se", 0.9987, 0.6771, 0.1235], ["W", 0.1666, 0.177, 0.0574], ["Se", 0.8302, 0.8411, 0.9905], ["Se", 0.8341, 0.8434, 0.1251], ["W", 0.3334, 0.51, 0.0575], ["Se", 0.9995, 0.1768, 0.9903], ["Se", 0.0001, 0.1766, 0.1248], ["W", 0.4999, 0.8429, 0.0574], ["Se", 0.1671, 0.51, 0.9897], ["Se", 0.1666, 0.5105, 0.1246], ["W", 0.4993, 0.3426, 0.0579], ["Se", 0.1668, 0.0103, 0.9899], ["Se", 0.1659, 0.0096, 0.1245], ["W", 0.6656, 0.6758, 0.0583], ["Se", 0.3335, 0.3435, 0.9898], ["Se", 0.3327, 0.343, 0.1251], ["W", 0.8329, 0.0094, 0.0576], ["Se", 0.4999, 0.676, 0.99], ["Se", 0.4992, 0.6765, 0.1253], ["W", 0.6671, 0.176, 0.0574], ["Se", 0.334, 0.8436, 0.9898], ["Se", 0.3325, 0.8431, 0.1247], ["W", 0.833, 0.5091, 0.057], ["Se", 0.5009, 0.177, 0.9905], ["Se", 0.4999, 0.1756, 0.1251], ["W", 0.999, 0.8433, 0.0569], ["Se", 0.6653, 0.5092, 0.9907], ["Se", 0.6672, 0.5091, 0.1254], ["W", 0.0002, 0.3435, 0.0573], ["Se", 0.6669, 0.009, 0.9897], ["Se", 0.6661, 0.0089, 0.1248], ["Ga", 0.2692, 0.9107, 0.7172], ["O", 0.8, 0.6689, 0.2859], ["O", 0.8302, 0.1361, 0.2358], ["O", 0.8401, 0.3785, 0.4217], ["O", 0.7616, 0.5971, 0.4186], ["Ga", 0.993, 0.7406, 0.6601], ["Ga", 0.0685, 0.2025, 0.5802], ["Nd", 0.2874, 0.8294, 0.5979], ["Ga", 0.414, 0.9587, 0.8401], ["Ga", 0.1993, 0.111, 0.673], ["Ga", 0.1101, 0.5624, 0.2945], ["O", 0.9356, 0.1944, 0.3987], ["O", 0.0804, 0.2802, 0.5102], ["Ga", 0.8006, 0.4098, 0.5778], ["O", 0.2878, 0.092, 0.4239], ["O", 0.5508, 0.3003, 0.4749], ["O", 0.5806, 0.5572, 0.7598], ["Ga", 0.1095, 0.2915, 0.7355], ["O", 0.4155, 0.4599, 0.5463], ["O", 0.1962, 0.2103, 0.3354], ["Nd", 0.6303, 0.5373, 0.499], ["O", 0.685, 0.8248, 0.2367], ["O", 0.7712, 0.6375, 0.865], ["O", 0.9087, 0.5384, 0.768], ["O", 0.7772, 0.0403, 0.5052], ["Ga", 0.1155, 0.512, 0.6071], ["O", 0.2392, 0.9796, 0.6523], ["O", 0.4813, 0.989, 0.5411], ["Nd", 0.331, 0.4536, 0.3413], ["O", 0.2657, 0.0019, 0.5239], ["O", 0.9968, 0.8212, 0.3716], ["O", 0.2919, 0.524, 0.8651], ["O", 0.7875, 0.3674, 0.652], ["O", 0.2924, 0.4192, 0.7469], ["O", 0.0187, 0.0395, 0.4321], ["O", 0.9605, 0.8828, 0.6407], ["Ga", 0.6122, 0.8058, 0.3781], ["O", 0.5911, 0.0218, 0.8397], ["O", 0.3276, 0.1939, 0.7269], ["O", 0.0907, 0.2534, 0.8113], ["Ga", 0.6273, 0.0848, 0.3513], ["O", 0.8084, 0.6072, 0.6705], ["O", 0.9975, 0.8223, 0.4842], ["Ga", 0.9553, 0.8616, 0.5645], ["Ga", 0.8573, 0.2859, 0.2689], ["O", 0.0392, 0.5663, 0.8661], ["Ga", 0.1377, 0.0132, 0.48], ["O", 0.169, 0.6208, 0.5453], ["O", 0.2943, 0.6423, 0.3044], ["Nd", 0.3006, 0.0733, 0.3248], ["Ga", 0.5661, 0.9896, 0.68], ["O", 0.3665, 0.0111, 0.7742], ["O", 0.9394, 0.9909, 0.8894], ["Ga", 0.6814, 0.6852, 0.8141], ["Nd", 0.3763, 0.9307, 0.456], ["Ga", 0.273, 0.385, 0.8262], ["Ga", 0.9524, 0.1383, 0.4707], ["O", 0.7305, 0.1464, 0.7025], ["O", 0.0622, 0.1299, 0.7028], ["Nd", 0.4441, 0.1872, 0.5718], ["O", 0.5275, 0.7494, 0.52], ["O", 0.2077, 0.6109, 0.7655], ["O", 0.4885, 0.2904, 0.3524], ["O", 0.091, 0.6201, 0.658], ["Ga", 0.64, 0.6703, 0.2714], ["Nd", 0.7374, 0.4604, 0.3422], ["O", 0.1674, 0.4596, 0.4045], ["Ga", 0.0468, 0.544, 0.728], ["Ga", 0.3744, 0.8119, 0.3341], ["Ga", 0.6464, 0.255, 0.6954], ["O", 0.0885, 0.7886, 0.7274], ["O", 0.9053, 0.1342, 0.6187], ["Nd", 0.4211, 0.6583, 0.7227], ["Ga", 0.663, 0.9384, 0.8027], ["Ga", 0.761, 0.5516, 0.7431], ["O", 0.8296, 0.4281, 0.2498], ["O", 0.5811, 0.7614, 0.8252], ["O", 0.3672, 0.0837, 0.8713], ["O", 0.0021, 0.5678, 0.3502], ["Ga", 0.8826, 0.2689, 0.6527], ["Ga", 0.9971, 0.0655, 0.8224], ["O", 0.2477, 0.8527, 0.362], ["O", 0.5939, 0.1008, 0.4239], ["O", 0.0431, 0.7594, 0.5815], ["Ga", 0.9855, 0.3792, 0.3861], ["O", 0.6041, 0.8839, 0.7285], ["O", 0.7012, 0.2364, 0.5383], ["Ga", 0.9471, 0.8323, 0.2994], ["O", 0.1089, 0.8986, 0.2632], ["O", 0.0332, 0.0403, 0.5386], ["Ga", 0.4223, 0.2775, 0.4219], ["Ga", 0.3017, 0.1257, 0.8022], ["O", 0.3834, 0.3114, 0.8218], ["O", 0.3636, 0.6527, 0.6243], ["Ga", 0.6438, 0.5537, 0.6375], ["Ga", 0.4504, 0.3756, 0.743], ["O", 0.4546, 0.7992, 0.3993], ["O", 0.5223, 0.1223, 0.6487], ["Ga", 0.0288, 0.661, 0.5153], ["O", 0.1712, 0.3857, 0.6154], ["O", 0.0117, 0.3661, 0.7082], ["Ga", 0.0259, 0.1162, 0.3626], ["O", 0.4682, 0.992, 0.3114], ["O", 0.2439, 0.211, 0.6074], ["Ga", 0.215, 0.6203, 0.8421], ["Nd", 0.013, 0.7554, 0.8225], ["O", 0.1187, 0.0057, 0.8089], ["O", 0.6358, 0.4325, 0.5845], ["O", 0.8317, 0.7387, 0.7689], ["Ga", 0.5331, 0.7454, 0.5953], ["O", 0.2641, 0.7975, 0.8537], ["Nd", 0.8268, 0.9458, 0.688], ["O", 0.6263, 0.939, 0.6143], ["Ga", 0.7067, 0.8561, 0.5025], ["O", 0.3807, 0.8539, 0.687], ["Ga", 0.6641, 0.062, 0.5566], ["O", 0.5629, 0.653, 0.3399], ["O", 0.692, 0.9667, 0.3392], ["O", 0.9486, 0.3789, 0.5858], ["Ga", 0.3408, 0.4073, 0.6131], ["O", 0.6354, 0.7106, 0.6424], ["O", 0.4676, 0.4412, 0.6655], ["O", 0.7362, 0.8261, 0.4312], ["O", 0.8516, 0.5322, 0.5213], ["O", 0.1438, 0.7111, 0.4557], ["O", 0.093, 0.6529, 0.2366], ["O", 0.4006, 0.4263, 0.4313], ["O", 0.7356, 0.2502, 0.3243], ["O", 0.8422, 0.0074, 0.7833], ["O", 0.0276, 0.3756, 0.3054], ["O", 0.9271, 0.9829, 0.3096], ["O", 0.6177, 0.3636, 0.7396], ["O", 0.7753, 0.7675, 0.5413], ["Ga", 0.873, 0.7793, 0.4278], ["O", 0.4999, 0.4971, 0.2554], ["Nd", 0.2664, 0.5025, 0.4889], ["Ga", 0.6943, 0.2625, 0.4617], ["Ga", 0.7799, 0.9824, 0.2721], ["Ga", 0.0841, 0.7239, 0.3891], ["H", 0.495, 0.4646, 0.2188], ["H", 0.8963, 0.5027, 0.2282], ["H", 0.1134, 0.8204, 0.2491], ["H", 0.1635, 0.6725, 0.2104], ["H", 0.4407, 0.1654, 0.8863], ["H", 0.7284, 0.598, 0.8992], ["H", 0.9704, 0.4812, 0.8515], ["H", 0.0174, 0.0057, 0.9099]]}, "structure_after_r2scan": {"lattice_angstrom": [[11.424, 0.0, 0.0], [-5.712, 9.894, 0.0], [0.0, 0.0, 24.603]], "sites_fractional": [["W", 0.1378, 0.6267, 0.0574], ["Se", 0.805, 0.2931, 0.9896], ["Se", 0.8053, 0.2942, 0.1255], ["W", 0.305, 0.9604, 0.0575], ["Se", 0.9708, 0.6271, 0.9895], ["Se", 0.9698, 0.6269, 0.1244], ["W", 0.1381, 0.1273, 0.0573], ["Se", 0.803, 0.7935, 0.9894], ["Se", 0.8056, 0.794, 0.1257], ["W", 0.3048, 0.4611, 0.0577], ["Se", 0.971, 0.1274, 0.9897], ["Se", 0.972, 0.1266, 0.1255], ["W", 0.4727, 0.7942, 0.0577], ["Se", 0.1381, 0.4604, 0.9896], ["Se", 0.1379, 0.4609, 0.1259], ["W", 0.4709, 0.2936, 0.0579], ["Se", 0.1389, 0.9605, 0.9895], ["Se", 0.1376, 0.9602, 0.1251], ["W", 0.638, 0.6276, 0.0579], ["Se", 0.3049, 0.2946, 0.9896], ["Se", 0.3041, 0.2937, 0.1256], ["W", 0.8044, 0.9601, 0.0578], ["Se", 0.4715, 0.6274, 0.9894], ["Se", 0.4717, 0.6276, 0.1258], ["W", 0.6391, 0.1266, 0.0581], ["Se", 0.3056, 0.7936, 0.9897], ["Se", 0.3053, 0.7939, 0.1251], ["W", 0.8041, 0.4597, 0.0573], ["Se", 0.473, 0.1274, 0.9906], ["Se", 0.4714, 0.1267, 0.1258], ["W", 0.9704, 0.7939, 0.0571], ["Se", 0.637, 0.4601, 0.9901], ["Se", 0.6381, 0.4604, 0.1257], ["W", 0.9718, 0.2939, 0.0579], ["Se", 0.6384, 0.9604, 0.9894], ["Se", 0.6389, 0.9605, 0.1261], ["Ga", 0.262, 0.8916, 0.7244], ["O", 0.81, 0.6892, 0.2923], ["O", 0.8437, 0.1599, 0.2366], ["O", 0.8522, 0.4006, 0.4215], ["O", 0.7634, 0.6124, 0.4212], ["Ga", 0.0117, 0.7634, 0.6595], ["Ga", 0.0374, 0.216, 0.5769], ["Nd", 0.2993, 0.8511, 0.5992], ["Ga", 0.4292, 0.9689, 0.8367], ["Ga", 0.2125, 0.1142, 0.6705], ["Ga", 0.1218, 0.5917, 0.2952], ["O", 0.9421, 0.2157, 0.3931], ["O", 0.0595, 0.2989, 0.5086], ["Ga", 0.8098, 0.4288, 0.5787], ["O", 0.3064, 0.1167, 0.4246], ["O", 0.5663, 0.3242, 0.4761], ["O", 0.5339, 0.5669, 0.7692], ["Ga", 0.1016, 0.2832, 0.7308], ["O", 0.412, 0.4552, 0.542], ["O", 0.2177, 0.2403, 0.3358], ["Nd", 0.6318, 0.553, 0.501], ["O", 0.7056, 0.8463, 0.2389], ["O", 0.7671, 0.6121, 0.8625], ["O", 0.9134, 0.5178, 0.7686], ["O", 0.7829, 0.0522, 0.5047], ["Ga", 0.1409, 0.5278, 0.6088], ["O", 0.2051, 0.9481, 0.662], ["O", 0.498, 0.0034, 0.5407], ["Nd", 0.3433, 0.4823, 0.3442], ["O", 0.2822, 0.0263, 0.5246], ["O", 0.0038, 0.8416, 0.3759], ["O", 0.2801, 0.5175, 0.8638], ["O", 0.7526, 0.3496, 0.6476], ["O", 0.2799, 0.4147, 0.7424], ["O", 0.0484, 0.0863, 0.435], ["O", 0.9448, 0.8778, 0.6389], ["Ga", 0.6229, 0.8336, 0.3795], ["O", 0.6052, 0.0282, 0.8351], ["O", 0.3404, 0.2033, 0.724], ["O", 0.0897, 0.2373, 0.8063], ["Ga", 0.6385, 0.1115, 0.3511], ["O", 0.8258, 0.6098, 0.6662], ["O", 0.0077, 0.858, 0.4858], ["Ga", 0.9632, 0.8758, 0.5628], ["Ga", 0.87, 0.3115, 0.2682], ["O", 0.0485, 0.5856, 0.8645], ["Ga", 0.1518, 0.0428, 0.4837], ["O", 0.1834, 0.6307, 0.5444], ["O", 0.3048, 0.6675, 0.3079], ["Nd", 0.3177, 0.0983, 0.3279], ["Ga", 0.5587, 0.9856, 0.6851], ["O", 0.3857, 0.0199, 0.769], ["O", 0.95, 0.9356, 0.874], ["Ga", 0.6742, 0.6703, 0.8158], ["Nd", 0.3874, 0.958, 0.4566], ["Ga", 0.2676, 0.3854, 0.8216], ["Ga", 0.9477, 0.1586, 0.4646], ["O", 0.7127, 0.1495, 0.707], ["O", 0.0654, 0.1383, 0.6868], ["Nd", 0.4747, 0.2051, 0.5665], ["O", 0.5339, 0.7443, 0.5187], ["O", 0.2239, 0.6208, 0.7643], ["O", 0.5129, 0.3137, 0.3543], ["O", 0.1145, 0.6385, 0.6574], ["Ga", 0.6507, 0.6916, 0.2754], ["Nd", 0.7512, 0.4818, 0.3441], ["O", 0.1783, 0.4771, 0.4055], ["Ga", 0.0638, 0.5632, 0.7278], ["Ga", 0.3861, 0.8384, 0.3366], ["Ga", 0.6157, 0.2451, 0.6957], ["O", 0.0815, 0.7637, 0.7341], ["O", 0.8677, 0.144, 0.6131], ["Nd", 0.4172, 0.6518, 0.7161], ["Ga", 0.6764, 0.9363, 0.8025], ["Ga", 0.7856, 0.5446, 0.738], ["O", 0.843, 0.4551, 0.2509], ["O", 0.6338, 0.7893, 0.8432], ["O", 0.376, 0.0911, 0.8663], ["O", 0.0162, 0.5939, 0.3531], ["Ga", 0.8712, 0.2847, 0.658], ["Ga", 0.0044, 0.0494, 0.8132], ["O", 0.2603, 0.88, 0.3652], ["O", 0.6035, 0.1237, 0.4239], ["O", 0.0623, 0.7803, 0.5801], ["Ga", 0.9983, 0.4045, 0.3849], ["O", 0.603, 0.8755, 0.7304], ["O", 0.7174, 0.2546, 0.5382], ["Ga", 0.9576, 0.8551, 0.3038], ["O", 0.1249, 0.9278, 0.2706], ["O", 0.0489, 0.0675, 0.5476], ["Ga", 0.4394, 0.3028, 0.422], ["Ga", 0.3122, 0.1305, 0.7971], ["O", 0.3787, 0.3119, 0.8191], ["O", 0.3605, 0.6525, 0.6206], ["Ga", 0.656, 0.5698, 0.6389], ["Ga", 0.4476, 0.3895, 0.742], ["O", 0.4667, 0.8287, 0.4021], ["O", 0.4999, 0.1079, 0.6482], ["Ga", 0.0455, 0.6698, 0.5187], ["O", 0.1763, 0.3789, 0.6091], ["O", 0.0131, 0.3715, 0.7072], ["Ga", 0.0473, 0.1458, 0.3625], ["O", 0.4769, 0.0181, 0.3125], ["O", 0.303, 0.218, 0.6111], ["Ga", 0.2233, 0.6311, 0.8407], ["Nd", 0.0017, 0.7531, 0.825], ["O", 0.1308, 0.9986, 0.7949], ["O", 0.6418, 0.4531, 0.5831], ["O", 0.8174, 0.7088, 0.7675], ["Ga", 0.5336, 0.7495, 0.594], ["O", 0.2764, 0.8098, 0.8498], ["Nd", 0.8185, 0.9533, 0.68], ["O", 0.62, 0.9385, 0.6169], ["Ga", 0.7102, 0.8678, 0.5012], ["O", 0.3771, 0.8476, 0.6875], ["Ga", 0.6854, 0.0808, 0.5622], ["O", 0.5676, 0.679, 0.3421], ["O", 0.698, 0.9895, 0.3379], ["O", 0.9601, 0.4067, 0.5963], ["Ga", 0.3489, 0.3972, 0.6102], ["O", 0.6452, 0.7253, 0.6409], ["O", 0.4737, 0.4718, 0.6666], ["O", 0.7539, 0.8569, 0.4298], ["O", 0.8651, 0.5505, 0.5224], ["O", 0.1582, 0.7454, 0.4595], ["O", 0.1076, 0.6879, 0.239], ["O", 0.4136, 0.4496, 0.4306], ["O", 0.7488, 0.276, 0.3238], ["O", 0.8525, 0.0043, 0.7736], ["O", 0.0406, 0.4049, 0.3048], ["O", 0.9408, 0.008, 0.3126], ["O", 0.6166, 0.3824, 0.7354], ["O", 0.7821, 0.7797, 0.5385], ["Ga", 0.8777, 0.7924, 0.4312], ["O", 0.5085, 0.5178, 0.2613], ["Nd", 0.2674, 0.5036, 0.491], ["Ga", 0.7077, 0.2838, 0.4621], ["Ga", 0.7948, 0.0067, 0.2733], ["Ga", 0.0973, 0.7507, 0.3923], ["H", 0.5022, 0.4797, 0.2257], ["H", 0.9046, 0.5288, 0.2279], ["H", 0.1317, 0.8521, 0.255], ["H", 0.1769, 0.7083, 0.212], ["H", 0.4432, 0.1736, 0.8832], ["H", 0.7352, 0.5864, 0.8992], ["H", 0.9778, 0.498, 0.8523], ["H", 0.0165, 0.9761, 0.9027]]}, "definitions": "The barrier for holes is the channel's valence edge less the insulator's, and that for electrons is the insulator's conduction edge less the channel's. By our own rule, the glass's valence edge passes over one filled level for every 20 anions, which in oxides usually puts it 0.2 to 0.7 eV under the highest, and with nitrogen can put it further. Its conduction edge passes over up to as many empty levels that are spread over fewer than ten atoms.", "run_times": ["r²SCAN and HSE06 on the channel in our DFT code, 2 runs (3 to 12 atoms): 24 to 45 s each on 16 vCPUs (AMD EPYC, Intel Xeon).", "melt, quench and vibrations of the glass with PET-MAD, 6 runs (115 atoms): 2,088 to 3,039 s each on 4 vCPUs (AMD EPYC).", "r²SCAN relaxation of the glass in our DFT code, 6 runs (115 atoms): 258 to 354 s each on 16 vCPUs (AMD EPYC, Intel Xeon).", "levels of the glass in our DFT code, once with HSE06 and twice with dielectric-dependent PBE0, 6 runs (115 atoms): 352 to 759 s each on 16 vCPUs (AMD EPYC, Intel Xeon).", "melt and quench of the film with PET-MAD, 16 runs (147 atoms): 2,520 to 6,154 s each on 4 vCPUs (AMD EPYC).", "relaxation of the sheet on the film with PET-MAD and D3, 16 runs (183 atoms): 361 to 1,221 s each on 4 vCPUs (AMD EPYC, Intel Xeon).", "r²SCAN+rVV10 relaxation of the stack in our DFT code, 16 runs (183 atoms): 110 to 322 s each on 16 vCPUs (AMD EPYC, Intel Xeon)."]}